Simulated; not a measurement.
{"series": "H that leaves one passivated site, to end in a nearby bond (at H131, a dangling bond on N, backed by two Si) in a stack of nitrided SiO₂ on Si(110), by the charge", "what_changes": "the charge", "about": "These values are gathered from the members' own records, and the series may have further members that aren't given here. A pair of members is compared in the methods that have both. The methods disagree on it if two put it in opposite orders, each by more than any stated margin, and it's otherwise too close to tell if one is within that margin. Signs are counted likewise. A percentage is null where the mean size is within the margin. Agreement between methods doesn't show that they're right.", "quantities": [{"quantity": "the barrier from the start, in eV", "methods_and_checks": ["Plane-wave PAW DFT, with waves that fade out about a cutoff of 510 eV and end at 561, the one k-point (¼, ¼, ¼) and 0.01 eV of Gaussian smearing. A learned potential proposed each route, and r²SCAN and HSE06 each relaxed its ends and its elastic band, unless a member's note says otherwise. The other hybrids are single points on HSE06's path, and the other functionals on r²SCAN's. Each member has its own lowest route, so the partner atoms can differ, as well as what the series changes. A route has a start and an end. Each is this route's own local minimum, with the reactants or the products side by side, and their lowest form can lie well under it. Against 10 measured activation energies of H₂'s reaction with dangling bonds and of the H's loss, with zero-point terms, HSE06 was 0.35 eV off on average (16% of their size). That missed our marks, but beat predicting no change between like cases. The others' mean misses were: HISS 0.36 eV (17%), r²SCAN 0.39 eV (18%). At the Si and Ge of a channel, its barriers counted from H₂ in the gas were on average 0.33 eV too low (21%), and its energies to free an H atom 0.48 eV too high (18%). Some of the measured barriers count from H₂ dissolved in the oxide, which could move that first error by 0.1 eV (6%) either way. Those are all in Si, SiGe, SiC or SiO₂, and no other material's, passivant's or step's energy was checked."], "members": [{"member": "no added charge", "note": "It breaks Si1–Si3 and N130–H236. It forms Si1–H236 and Si3–H236.", "HSE06": 3.18, "HISS": 3.42, "r²SCAN": 3.0, "RPBE": 2.9}, {"member": "+1", "note": "It breaks Si1–Si3 and N130–H236. It forms Si1–H236 and Si3–H236. The hybrids' values are single points on r²SCAN's path. In HSE06, HISS and r²SCAN throughout the step a carrier stays in the stack's own bands, or on atoms further from the site, so the reacting atoms have another charge than the cell's, and the energies have no correction.", "HSE06": 3.22, "HISS": 3.48, "r²SCAN": 3.03}], "agreement": {"margin": 0.05, "all methods": {"on_each_member's_sign": {"agree": 2, "disagree": 0}, "on_each_pair's_order": {"agree": 0, "disagree": 0, "too_close_to_tell": 1}}, "HISS against HSE06": {"on_each_member's_sign": {"agree": 2, "disagree": 0}, "on_each_pair's_order": {"agree": 0, "disagree": 0, "too_close_to_tell": 1}, "mean_difference": 0.25, "mean_absolute_difference_as_percent_of_the_mean_size": 7.8, "mean_absolute_difference_in_changes_between_members_as_percent_of_their_mean_size": null}, "r²SCAN against HSE06": {"on_each_member's_sign": {"agree": 2, "disagree": 0}, "on_each_pair's_order": {"agree": 0, "disagree": 0, "too_close_to_tell": 1}, "mean_difference": -0.185, "mean_absolute_difference_as_percent_of_the_mean_size": 5.8, "mean_absolute_difference_in_changes_between_members_as_percent_of_their_mean_size": null}}}, {"quantity": "the reverse barrier, in eV", "methods_and_checks": ["Plane-wave PAW DFT, with waves that fade out about a cutoff of 510 eV and end at 561, the one k-point (¼, ¼, ¼) and 0.01 eV of Gaussian smearing. A learned potential proposed each route, and r²SCAN and HSE06 each relaxed its ends and its elastic band, unless a member's note says otherwise. The other hybrids are single points on HSE06's path, and the other functionals on r²SCAN's. Each member has its own lowest route, so the partner atoms can differ, as well as what the series changes. A route has a start and an end. Each is this route's own local minimum, with the reactants or the products side by side, and their lowest form can lie well under it. Against 10 measured activation energies of H₂'s reaction with dangling bonds and of the H's loss, with zero-point terms, HSE06 was 0.35 eV off on average (16% of their size). That missed our marks, but beat predicting no change between like cases. The others' mean misses were: HISS 0.36 eV (17%), r²SCAN 0.39 eV (18%). At the Si and Ge of a channel, its barriers counted from H₂ in the gas were on average 0.33 eV too low (21%), and its energies to free an H atom 0.48 eV too high (18%). Some of the measured barriers count from H₂ dissolved in the oxide, which could move that first error by 0.1 eV (6%) either way. Those are all in Si, SiGe, SiC or SiO₂, and no other material's, passivant's or step's energy was checked."], "members": [{"member": "no added charge", "note": "It breaks Si1–Si3 and N130–H236. It forms Si1–H236 and Si3–H236.", "HSE06": 1.02, "HISS": 1.19, "r²SCAN": 1.0, "RPBE": 0.88}, {"member": "+1", "note": "It breaks Si1–Si3 and N130–H236. It forms Si1–H236 and Si3–H236. The hybrids' values are single points on r²SCAN's path. In HSE06, HISS and r²SCAN throughout the step a carrier stays in the stack's own bands, or on atoms further from the site, so the reacting atoms have another charge than the cell's, and the energies have no correction.", "HSE06": 1.01, "HISS": 1.18, "r²SCAN": 0.98}], "agreement": {"margin": 0.05, "all methods": {"on_each_member's_sign": {"agree": 2, "disagree": 0}, "on_each_pair's_order": {"agree": 0, "disagree": 0, "too_close_to_tell": 1}}, "HISS against HSE06": {"on_each_member's_sign": {"agree": 2, "disagree": 0}, "on_each_pair's_order": {"agree": 0, "disagree": 0, "too_close_to_tell": 1}, "mean_difference": 0.17, "mean_absolute_difference_as_percent_of_the_mean_size": 16.7, "mean_absolute_difference_in_changes_between_members_as_percent_of_their_mean_size": null}, "r²SCAN against HSE06": {"on_each_member's_sign": {"agree": 2, "disagree": 0}, "on_each_pair's_order": {"agree": 0, "disagree": 0, "too_close_to_tell": 1}, "mean_difference": -0.025, "mean_absolute_difference_as_percent_of_the_mean_size": 2.5, "mean_absolute_difference_in_changes_between_members_as_percent_of_their_mean_size": null}}}, {"quantity": "the reaction energy, in eV", "methods_and_checks": ["Plane-wave PAW DFT, with waves that fade out about a cutoff of 510 eV and end at 561, the one k-point (¼, ¼, ¼) and 0.01 eV of Gaussian smearing. A learned potential proposed each route, and r²SCAN and HSE06 each relaxed its ends and its elastic band, unless a member's note says otherwise. The other hybrids are single points on HSE06's path, and the other functionals on r²SCAN's. Each member has its own lowest route, so the partner atoms can differ, as well as what the series changes. A route has a start and an end. Each is this route's own local minimum, with the reactants or the products side by side, and their lowest form can lie well under it. Against 10 measured activation energies of H₂'s reaction with dangling bonds and of the H's loss, with zero-point terms, HSE06 was 0.35 eV off on average (16% of their size). That missed our marks, but beat predicting no change between like cases. The others' mean misses were: HISS 0.36 eV (17%), r²SCAN 0.39 eV (18%). At the Si and Ge of a channel, its barriers counted from H₂ in the gas were on average 0.33 eV too low (21%), and its energies to free an H atom 0.48 eV too high (18%). Some of the measured barriers count from H₂ dissolved in the oxide, which could move that first error by 0.1 eV (6%) either way. Those are all in Si, SiGe, SiC or SiO₂, and no other material's, passivant's or step's energy was checked."], "members": [{"member": "no added charge", "note": "It breaks Si1–Si3 and N130–H236. It forms Si1–H236 and Si3–H236.", "HSE06": 2.16, "HISS": 2.23, "r²SCAN": 2.0, "RPBE": 2.02}, {"member": "+1", "note": "It breaks Si1–Si3 and N130–H236. It forms Si1–H236 and Si3–H236. The hybrids' values are single points on r²SCAN's path. In HSE06, HISS and r²SCAN throughout the step a carrier stays in the stack's own bands, or on atoms further from the site, so the reacting atoms have another charge than the cell's, and the energies have no correction.", "HSE06": 2.21, "HISS": 2.3, "r²SCAN": 2.05}], "agreement": {"margin": 0.05, "all methods": {"on_each_member's_sign": {"agree": 2, "disagree": 0}, "on_each_pair's_order": {"agree": 0, "disagree": 0, "too_close_to_tell": 1}}, "HISS against HSE06": {"on_each_member's_sign": {"agree": 2, "disagree": 0}, "on_each_pair's_order": {"agree": 0, "disagree": 0, "too_close_to_tell": 1}, "mean_difference": 0.08, "mean_absolute_difference_as_percent_of_the_mean_size": 3.7, "mean_absolute_difference_in_changes_between_members_as_percent_of_their_mean_size": null}, "r²SCAN against HSE06": {"on_each_member's_sign": {"agree": 2, "disagree": 0}, "on_each_pair's_order": {"agree": 0, "disagree": 0, "too_close_to_tell": 1}, "mean_difference": -0.16, "mean_absolute_difference_as_percent_of_the_mean_size": 7.3, "mean_absolute_difference_in_changes_between_members_as_percent_of_their_mean_size": null}}}]}